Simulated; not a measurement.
{"material": "CaNi2Ge2", "space_group": "I4/mmm (139)", "method": "Plane-wave PAW DFT in our DFT code, on a perfect, fully ordered crystal, which may really be disordered, or stable only at another pressure or temperature. The main method, r²SCAN, relaxed it at 0 K within its space group, and searched its primitive cell for a lower electronic or magnetic state. Its Fermi surface is in r²SCAN, PBEsol, LAK (the meta-GGA of Lebeda, Aschebrock and Kümmel), HSE06 and r²SCAN with spin–orbit coupling, all from that structure and any moments, with no further search. Spin–orbit coupling is left out unless it's named. The interpolated bands were cut into sheets at a row of energies, for a thermal mean at 295 K, and Chambers's formula was summed over the electrons' semiclassical orbits on them, without magnetic breakdown. Except in any section on phonons, the scattering isn't calculated. Every state is assumed to have either the same mean free path λ or the same relaxation time, whose size then cancels from the weak-field Hall coefficient.", "definitions": "The Hall tensor R is that of E = (R B) × J, and is negative for electrons. Its mean is a third of its trace. The Hall density is 1/|eR|, from that mean, and counts the carriers only for a single round pocket. ρλ is the resistivity times an equal path, and its mean is that of the mean conductivity. The Hall mobility is the size of the mean R over the mean resistivity, so in an anisotropic metal it mixes directions. It's left out where the anisotropy is extreme, or puts it above the mobility for every choice of axes. The ballistic conductance is per area of the named plane. x lies along a, y in the plane of a and b, and z at right angles to both.", "tests": "Our tests, as shares of a Hall tensor's largest component (or of 0.5e-10 m³/C, if that is more), for assumed scattering: in the main method, finer meshes and sheets moved about 4,000 metals' tensors at 0 K by a median 0.3%, about one in 100 by over 10%, and the worst by 56%. Our own sum over the triangles stands in for the orbits where the usual sheets failed, where ρλ differs over tenfold between directions, or where the tensors at 0 and 295 K lie very far apart. In PBEsol, VASP with BoltzTraP2 repeated 131 cells of up to 8 atoms within a median 2.5% for equal paths and 5% for equal times, though a tenth were over about 20% off, and the worst 73%. The finer settings moved the mean transverse magnetoresistance at 100 T nm by a median 0.3% of itself and up to 20%, where it's over 0.001%. HSE06's k-mesh is twice as coarse as the others', and neither it nor the phonons' meshes were tested.", "lab_check": "Our Hall coefficients missed their lab check, which was fixed beforehand for equal paths. In 15 nonmagnetic compounds at room temperature, two of them silicides and none an aluminide, the main method's differed from the measured ones by a median 59%, with one sign wrong, and 5 of 14 elements' signs were wrong too. For equal times the compounds' differed by 57%, with no sign wrong. With the phonons' own scattering they differed by 39%, with no sign wrong, in the 14 that gave a value. Most of the measurements are of films or were read off figures, and three doubtful ones were left out. Other studies of three of our worst misses, which we looked for only afterwards, differ from those used by up to tenfold and lie nearer to ours, so these figures may overstate our errors up to twofold.", "series": ["Crystals in I4/mmm with 2 Ge, 2 Ni and 1 X in the primitive cell: Hall coefficients", "Crystals in I4/mmm with 1 Ca, 2 Ge and 2 X in the primitive cell: Hall coefficients", "Crystals in I4/mmm with 1 Ca, 2 Ni and 2 X in the primitive cell: Hall coefficients"], "doubts": ["Some of these results are doubtful; see the notes after them."], "with_the_phonons'_scattering": "Its phonons weren't calculated, so its stability is unchecked too.", "Hall_coefficient_at_295_K_for_assumed_scattering_1e-10_m3_C": {"r²SCAN": {"equal_mean_free_paths": {"field along a": 0.234, "field along c": 0.862, "mean": 0.443}, "equal_relaxation_times": {"field along a": 1.4, "field along c": 0.505, "mean": 1.1}}, "PBEsol": {"equal_mean_free_paths": {"field along a": 0.217, "field along c": 0.922, "mean": 0.452}, "equal_relaxation_times": {"field along a": 1.34, "field along c": 0.592, "mean": 1.09}}, "LAK": {"equal_mean_free_paths": {"field along a": 0.245, "field along c": 0.926, "mean": 0.472}, "equal_relaxation_times": {"field along a": 1.41, "field along c": 0.594, "mean": 1.14}}, "HSE06": {"equal_mean_free_paths": {"field along a": 0.207, "field along c": 0.959, "mean": 0.458}, "equal_relaxation_times": {"field along a": 1.22, "field along c": 0.588, "mean": 1.01}}, "r²SCAN with spin–orbit coupling": {"equal_mean_free_paths": {"field along a": 0.24, "field along c": 0.816, "mean": 0.432}, "equal_relaxation_times": {"field along a": 1.38, "field along c": 0.47, "mean": 1.08}}}, "its_mean_for_equal_paths": {"sign": "All 5 methods with a value have it positive, though they share that assumption.", "range_across_methods_1e-10_m3_C": 0.04, "as_percent_of_their_mean_size": 8.9}, "from_that_mean": {"r²SCAN": {"sign": "as of holes", "Hall_density_1e22_per_cm3": 14.1, "Hall_density_per_atom": 2.3, "Hall_mobility_for_each_nm_of_path_cm2_V_s": 0.453}, "PBEsol": {"sign": "as of holes", "Hall_density_1e22_per_cm3": 13.8, "Hall_density_per_atom": 2.26, "Hall_mobility_for_each_nm_of_path_cm2_V_s": 0.466}, "LAK": {"sign": "as of holes", "Hall_density_1e22_per_cm3": 13.2, "Hall_density_per_atom": 2.16, "Hall_mobility_for_each_nm_of_path_cm2_V_s": 0.483}, "HSE06": {"sign": "as of holes", "Hall_density_1e22_per_cm3": 13.6, "Hall_density_per_atom": 2.23, "Hall_mobility_for_each_nm_of_path_cm2_V_s": 0.473}, "r²SCAN with spin–orbit coupling": {"sign": "as of holes", "Hall_density_1e22_per_cm3": 14.5, "Hall_density_per_atom": 2.36, "Hall_mobility_for_each_nm_of_path_cm2_V_s": 0.439}}, "by_band_in_r²SCAN_for_equal_paths": {"about": "The bands near the Fermi level, upwards in energy, but for those with next to no part. Two that a screw axis sticks together on a face of the zone count as one.", "bands": [{"percent_of_the_conductivity": 6.7, "part_of_the_mean_Hall_coefficient_1e-10_m3_C": 0.795}, {"percent_of_the_conductivity": 49.2, "part_of_the_mean_Hall_coefficient_1e-10_m3_C": 0.652}, {"percent_of_the_conductivity": 28.2, "part_of_the_mean_Hall_coefficient_1e-10_m3_C": -0.646}, {"percent_of_the_conductivity": 15.9, "part_of_the_mean_Hall_coefficient_1e-10_m3_C": -0.358}]}, "magnetoresistance": {"about": "The rise of the resistivity in a field, in % and to no finer than 0.001, for equal paths. It depends only on the field times the path. A mean is over fields and currents along x, y and z. These values have no lab check.", "transverse_mean": {"r²SCAN": {"100 T nm": 1.1, "1000 T nm": 32.0}, "PBEsol": {"100 T nm": 1.1, "1000 T nm": 33.0}, "LAK": {"100 T nm": 1.1, "1000 T nm": 33.0}, "HSE06": {"100 T nm": 1.2, "1000 T nm": 33.0}, "r²SCAN with spin–orbit coupling": {"100 T nm": 1.0, "1000 T nm": 32.0}}, "longitudinal_mean": {"r²SCAN": {"100 T nm": 0.63, "1000 T nm": 15.0}, "PBEsol": {"100 T nm": 0.65, "1000 T nm": 16.0}, "LAK": {"100 T nm": 0.64, "1000 T nm": 16.0}, "HSE06": {"100 T nm": 0.69, "1000 T nm": 16.0}, "r²SCAN with spin–orbit coupling": {"100 T nm": 0.56, "1000 T nm": 15.0}}, "in_r²SCAN_at_100_T_nm": {"field along x": {"current along x": 0.55, "current along y": 0.69, "current along z": 1.5}, "field along y": {"current along x": 0.69, "current along y": 0.55, "current along z": 1.5}, "field along z": {"current along x": 1.1, "current along y": 1.1, "current along z": 0.79}}}, "Fermi_surface": {"r²SCAN": {"rho_lambda_1e-16_ohm_m2": {"along a": 9.04, "along c": 11.7, "mean": 9.79}, "mean_speed_1e5_m_s": 5.7, "ballistic_conductance_1e15_S_m2": {"(001)": 0.632, "(100)": 0.799, "(110)": 0.775, "(101)": 0.801, "(111)": 0.786}}, "PBEsol": {"rho_lambda_1e-16_ohm_m2": {"along a": 9.05, "along c": 11.3, "mean": 9.7}, "mean_speed_1e5_m_s": 5.5, "ballistic_conductance_1e15_S_m2": {"(001)": 0.648, "(100)": 0.8, "(110)": 0.778, "(101)": 0.805, "(111)": 0.791}}, "LAK": {"rho_lambda_1e-16_ohm_m2": {"along a": 9.04, "along c": 11.7, "mean": 9.77}, "mean_speed_1e5_m_s": 5.68, "ballistic_conductance_1e15_S_m2": {"(001)": 0.632, "(100)": 0.8, "(110)": 0.774, "(101)": 0.803, "(111)": 0.785}}, "HSE06": {"rho_lambda_1e-16_ohm_m2": {"along a": 9.13, "along c": 11.0, "mean": 9.67}, "mean_speed_1e5_m_s": 7.46, "ballistic_conductance_1e15_S_m2": {"(001)": 0.671, "(100)": 0.8, "(110)": 0.775, "(101)": 0.806, "(111)": 0.784}}, "r²SCAN with spin–orbit coupling": {"rho_lambda_1e-16_ohm_m2": {"along a": 9.08, "along c": 11.8, "mean": 9.84}, "mean_speed_1e5_m_s": 5.66, "ballistic_conductance_1e15_S_m2": {"(001)": 0.627, "(100)": 0.794, "(110)": 0.771, "(101)": 0.797, "(111)": 0.782}}}, "at_0_K": {"Hall_coefficient_1e-10_m3_C": {"r²SCAN": {"equal_mean_free_paths": {"field along a": 0.236, "field along c": 0.865, "mean": 0.445}, "equal_relaxation_times": {"field along a": 1.39, "field along c": 0.508, "mean": 1.09}}}, "largest_change_of_a_component_with_finer_meshes_and_sheets_in_r²SCAN": {"equal_mean_free_paths": {"1e-10_m3_C": 0.0, "percent_of_the_largest_component": 0.0}, "equal_relaxation_times": {"1e-10_m3_C": 0.003, "percent_of_the_largest_component": 0.2}}}, "copper_calculated_likewise": {"Hall_coefficient_at_295_K_1e-10_m3_C": {"with_the_phonons'_scattering": {"r²SCAN": -0.399, "PBEsol": -0.389, "RPBE": -0.477}, "equal_mean_free_paths": {"r²SCAN": -0.357, "PBEsol": -0.358, "LAK": -0.35, "HSE06": -0.375}, "equal_relaxation_times": {"r²SCAN": -0.452, "PBEsol": -0.453, "LAK": -0.444, "HSE06": -0.472}}, "transverse_magnetoresistance_at_100_T_nm_percent": {"r²SCAN": 0.027, "PBEsol": 0.027, "LAK": 0.027, "HSE06": 0.028}}, "structure_in_r²SCAN": {"conventional_cell": {"lengths_A": [4.0483, 4.0483, 9.9808], "angles_deg": [90.0, 90.0, 90.0]}, "primitive_vectors_A": [[-2.0241, 2.0241, 4.9904], [2.0241, -2.0241, 4.9904], [2.0241, 2.0241, -4.9904]], "fractional_sites": [["Ca", 0.0, 0.0, 0.0], ["Ni", 0.75, 0.25, 0.5], ["Ni", 0.25, 0.75, 0.5], ["Ge", 0.3681, 0.3681, 0.0], ["Ge", 0.6319, 0.6319, 0.0]]}, "notes_on_the_results": {"doubts": ["In HSE06 the program warned of a possible lower state, with a gap or unpaired spins, though true metals can get that warning too. None was searched for.", "In r²SCAN its bands' parts of the mean Hall coefficient for equal paths nearly cancel, so unequal scattering could change even its sign."]}, "run_times": ["r²SCAN relaxation of the crystal, with a search for lower electronic states, in our DFT code (5 atoms): 900 s on 32 vCPUs (Intel Xeon).", "r²SCAN Fermi sheets at 295 K, with their orbits in a magnetic field, in our DFT code (5 atoms): 394 s on 16 vCPUs (Intel Xeon).", "r²SCAN Fermi sheets at 0 K, with their orbits in a magnetic field, in our DFT code, 2 runs (5 atoms): 16 to 103 s each on 16 vCPUs (AMD EPYC 9R45, Intel Xeon).", "PBEsol Fermi sheets at 295 K, with their orbits in a magnetic field, in our DFT code (5 atoms): 293 s on 16 vCPUs (Intel Xeon).", "LAK Fermi sheets at 295 K, with their orbits in a magnetic field, in our DFT code (5 atoms): 173 s on 16 vCPUs (AMD EPYC).", "HSE06 Fermi sheets at 295 K, with their orbits in a magnetic field, in our DFT code (5 atoms): 359 s on 16 vCPUs (AMD EPYC 9755).", "r²SCAN with spin–orbit coupling Fermi sheets at 295 K, with their orbits in a magnetic field, in our DFT code (5 atoms): 246 s on 16 vCPUs (AMD EPYC 9755)."]}